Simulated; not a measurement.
{"formula": "EuAl2Ge2", "space_group": "P-3m1", "property": "relaxed structure and formation energy", "method": {"name": "r²SCAN", "program": "dft", "known_error": "On alloys and other crystals with few anions or none in our tests, it missed measured formation enthalpies by 0.05 eV per atom and volumes by 1.5% on average. Its competing phases and elements may have used one too. Put on one zero, their energies agreed within 0.13 meV per atom in nine of ten, but about one magnetic run in fifty ended in another state."}, "notes": ["A learned potential took the relaxation's first steps, and DFT finished it. No distortion of lower symmetry was looked for, except any that an order of spins or orbitals brings, so the crystal may be unstable against one.", "The hull is built from a list of measured and predicted phases of these elements, in the same method. Most of those were relaxed by a learned potential and then loosely by DFT, which in a few left the potential's cell as it was.", "The states at the Fermi level are averaged over about 0.1 eV.", "The formation energy is relative to distorted bcc Eu (antiferromagnetic in r²SCAN), fcc Al and diamond Ge.", "r²SCAN puts Eu's filled 4f levels too high, which narrows the gap of a compound of divalent Eu or closes it, and its volume can be 5% too small.", "r²SCAN can choose the wrong magnetic order in a metal."], "caution": "Some of these results are doubtful; see the notes after them.", "values": {"formation_energy_eV_per_atom": -0.514, "energy_above_hull_meV_per_atom": 0, "cohesive_energy_eV_per_atom": 3.94, "band_gap_eV": 0.0, "states_at_fermi_level_per_eV_per_atom": 0.27, "unenhanced_sommerfeld_coefficient_mJ_per_K2_per_mol_of_atoms": 0.63, "density_g_per_cm3": 5.27, "volume_Å3_per_atom": 22.14, "magnetic_order": "ferromagnetic", "kind_of_order_is_decided_in_this_method": false, "net_moment_μB_per_formula_unit": 6.94, "dimensions_of_bonding": 3, "is_polar": false, "nearest_neighbours_Å": {"Al–Ge": 2.55, "Eu–Ge": 3.1}, "neighbours": {"Eu": "6 Ge at 3.10 Å and 6 Al at 3.61 Å", "Al": "4 Ge (3 at 2.55 and 1 at 2.61 Å), 3 Al at 3.06 Å and 3 Eu at 3.61 Å", "Ge": "4 Al (3 at 2.55 and 1 at 2.61 Å) and 3 Eu at 3.10 Å"}, "lowest_mixture_of_other_formulas": [{"formula": "Eu3Al4Ge6", "space_group": "C2/m", "share_of_atoms": 0.867, "formation_energy_eV_per_atom": -0.495, "structure_is_by_analogy": true}, {"formula": "Al", "share_of_atoms": 0.133}], "energy_above_that_mixture_meV_per_atom": -86}, "measured": ["Measured at 293 K: a = 4.214 Å and c = 7.320 Å (Kranenberg et al., Solid State Sciences 2, 215, 2000; COD 1519096). The relaxed volume is 1.7% smaller. In the measured cell, the relaxed fractional coordinates put every atom within 0.07 Å of its measured place.", "The measured magnetic order is antiferromagnetic, with ferromagnetic layers stacked antiferromagnetically along c, at 6 K, by neutron diffraction, on a single crystal (Pakhira et al., arXiv:2301.09613, 2023).", "The measured Néel temperature is 27.5 K, by magnetic susceptibility and heat capacity, on a single crystal (Pakhira et al., arXiv:2301.09613, 2023).", "The measured direction of the moments is in the basal plane, at 6 K, by neutron diffraction, on a single crystal (Pakhira et al., arXiv:2301.09613, 2023).", "The measured Weiss temperature is 21.9 K, along c, from the magnetic susceptibility, on a single crystal (Pakhira et al., arXiv:2301.09613, 2023).", "The measured Weiss temperature is 24.3 K, in the basal plane, from the magnetic susceptibility, on a single crystal (Pakhira et al., arXiv:2301.09613, 2023).", "The measured effective moment of the f ion is 7.99 μB, along c, from a Curie–Weiss fit, on a single crystal (Pakhira et al., arXiv:2301.09613, 2023).", "The measured effective moment of the f ion is 7.93 μB, in the basal plane, from a Curie–Weiss fit, on a single crystal (Pakhira et al., arXiv:2301.09613, 2023).", "A real order can be non-collinear, or repeat over a longer distance than any of the few arrangements that are calculated.", "Measured: saturation moment per atom 1.4 μB (trigonal CaAl2Si2-type, single crystal, 2 K, isothermal magnetization).", "Measured: volume 22.51 Å³/atom (293 K, diffraction)."], "structure": {"cell": {"a": 4.217, "c": 7.186}, "sites": [["Eu", "1a", 0, 0, 0], ["Al", "2d", "1/3", "2/3", 0.3709], ["Ge", "2d", "1/3", "2/3", 0.7339]], "relaxed_in": "r²SCAN", "before_relaxation": {"source": "a measured one from the Crystallography Open Database", "space_group": "P-3m1", "cell": {"a": 4.214, "c": 7.32}, "sites": [["Eu", "1a", 0, 0, 0], ["Al", "2d", "1/3", "2/3", 0.3617], ["Ge", "2d", "1/3", "2/3", 0.7316]]}}, "notes_on_the_results": {"notes": ["Learned potentials relaxed some other structures of this formula and put them higher, and DFT didn't calculate them. The nearest are in space groups Pnma and I4/mmm, and are estimated to lie about 65 and 120 meV per atom higher.", "The relaxed crystal is itself among the listed phases, one from the Materials Project, and the Materials Project or the COD lists a sample in its space group.", "The magnetic order is undecided, since the lowest states are too close to rank with confidence.", "Its electrons could fill whole bands, but these overlap the next by at least 0.70 eV."]}, "run_times": {"relaxation_and_ground_state": ["r²SCAN single point, 6 runs (spin-polarised): from 8 s (5 atoms, 108 k-points) to 19 s (5 atoms, 1,176 k-points) on 4 vCPUs (AMD EPYC), summing to 76 s.", "r²SCAN single point, 7 runs (spin-polarised): from 9 s (10 atoms, 588 k-points) to 19 s (20 atoms, 144 k-points, light settings) on 16 vCPUs (AMD EPYC), summing to 85 s.", "r²SCAN relaxation (5 atoms, 450 k-points, spin-polarised, 6 steps): 8 s on 16 vCPUs (AMD EPYC).", "r²SCAN single point with band energies (5 atoms, 1,176 k-points, bands at 238 k-points, spin-polarised): 14 s on 16 vCPUs (AMD EPYC).", "Together these used 34 vCPU-minutes."]}}